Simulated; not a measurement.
{"formula": "Ni6PtCu2", "space_group": "C2/m", "property": "relaxed structure and formation energy", "method": {"name": "r²SCAN", "program": "dft", "known_error": "On magnetic metals in our tests, it missed measured formation enthalpies by 0.08 eV per atom and volumes by 2% on average. Its competing phases and elements may have used any of our builds. Put on one zero, their energies agreed within 0.13 meV per atom in nine of ten, but about one magnetic run in fifty ended in another state."}, "notes": ["A learned potential took the relaxation's first steps, and DFT finished it. No distortion of lower symmetry was looked for, except any that an order of spins or orbitals brings, so the crystal may be unstable against one.", "The values with spin–orbit coupling rest on a further run, with no atom moved and the spins started along c. All the others leave it out.", "The hull is built from a list of measured and predicted phases of these elements, in the same method. Most of those were relaxed by a learned potential and then loosely by DFT, which in a few left the potential's cell as it was.", "In our tests the cohesive energies of 22 transition metals missed by 0.4 eV per atom on average, and a compound carries its elements' errors in proportion.", "The states at the Fermi level are averaged over about 0.1 eV.", "A label such as Ni1 counts that element's sites, in the structure's order.", "The formation energy is relative to ferromagnetic fcc Ni, fcc Pt and fcc Cu.", "Our list of phases has no other structure of this formula, so none was compared.", "r²SCAN can give a metal moments that are too large, or that the real one lacks, and can choose the wrong order."], "values": {"formation_energy_eV_per_atom": 0.0, "energy_above_hull_meV_per_atom": 60, "cohesive_energy_eV_per_atom": 4.6, "band_gap_eV": 0.0, "states_at_fermi_level_per_eV_per_atom": 0.99, "unenhanced_sommerfeld_coefficient_mJ_per_K2_per_mol_of_atoms": 2.33, "density_g_per_cm3": 10.99, "volume_Å3_per_atom": 11.32, "magnetic_order": "ferromagnetic", "kind_of_order_is_decided_in_this_method": true, "net_moment_μB_per_formula_unit": 4.33, "formation_energy_with_spin_orbit_eV_per_atom": 0.001, "band_gap_with_spin_orbit_eV": 0.0, "states_at_fermi_level_with_spin_orbit_per_eV_per_atom": 1.0, "dimensions_of_bonding": 3, "is_polar": false, "nearest_neighbours_Å": {"Ni–Ni": 2.41, "Ni–Cu": 2.46, "Ni–Pt": 2.53}, "neighbours": {"Ni1": "8 Ni at 2.41 to 2.52 Å, 3 Cu (1 at 2.48 and 2 at 2.54 Å) and 1 Pt at 2.58 Å [cuboctahedron]", "Ni2": "5 Ni (1 at 2.48, 2 at 2.52 and 2 at 2.60 Å), 4 Cu (2 at 2.51, 1 at 2.54 and 1 at 2.63 Å) and 3 Pt (1 at 2.53 and 2 at 2.54 Å) [cuboctahedron]", "Ni3": "9 Ni at 2.46 to 2.54 Å and 3 Cu (1 at 2.46 and 2 at 2.49 Å) [cuboctahedron]", "Pt": "8 Ni (2 at 2.53, 4 at 2.54 and 2 at 2.58 Å) and 4 Cu at 2.57 Å [cuboctahedron]", "Cu": "10 Ni at 2.46 to 2.63 Å and 2 Pt at 2.57 Å [cuboctahedron]"}, "shortest_distances_of_other_pairs_Å": {"Pt–Pt": 3.57, "Cu–Cu": 3.57}, "lowest_mixture_of_other_formulas": [{"formula": "Ni", "share_of_atoms": 0.556}, {"formula": "PtCu3", "space_group": "Pm-3m", "share_of_atoms": 0.296, "formation_energy_eV_per_atom": -0.158, "structure_is_from": "the Materials Project"}, {"formula": "Ni3Pt", "space_group": "Pm-3m", "share_of_atoms": 0.148, "formation_energy_eV_per_atom": -0.09, "structure_is_from": "the Materials Project"}], "energy_above_that_mixture_meV_per_atom": 60}, "structure": {"cell": {"a": 7.953, "b": 3.57, "c": 7.573, "beta": 108.65}, "sites": [["Ni", "4i", 0.0031, 0, 0.3421], ["Ni", "4i", 0.3363, 0, 0.1195], ["Ni", "4i", 0.337, 0, 0.4473], ["Pt", "2a", 0, 0, 0], ["Cu", "4i", 0.326, 0, 0.7683]], "relaxed_in": "r²SCAN", "before_relaxation": {"source": "a calculated one from the Alexandria database", "space_group": "C2/m", "cell": {"a": 8.049, "b": 3.608, "c": 7.641, "beta": 108.59}, "sites": [["Ni", "4i", 0.0027, 0, 0.341], ["Ni", "4i", 0.3361, 0, 0.1186], ["Ni", "4i", 0.3365, 0, 0.4472], ["Pt", "2a", 0, 0, 0], ["Cu", "4i", 0.3262, 0, 0.7684]]}}, "run_times": {"relaxation_and_ground_state": ["The learned potential PET-OMat, first guess at the structure, which DFT may not use (9 atoms): 12 s on 4 vCPUs (AMD EPYC).", "r²SCAN single point, 8 runs (9 atoms): from 10 s (320 k-points, light settings) to 49 s (320 k-points, spin-polarised, light settings) on 4 vCPUs (AMD EPYC), summing to 3.1 min.", "r²SCAN single point, 22 runs (spin-polarised): from 12 s (9 atoms, 400 k-points, light settings) to 2.0 min (36 atoms, 100 k-points, light settings) on 16 vCPUs (AMD EPYC), summing to 14 min.", "r²SCAN relaxation, 3 runs (spin-polarised): from 22 s (9 atoms, 384 k-points, 5 steps) to 66 s (9 atoms, 980 k-points, 4 steps) on 16 vCPUs (AMD EPYC), summing to 2.5 min.", "r²SCAN single point, 4 runs (spin-polarised, light settings): from 2.2 min (18 atoms, 200 k-points) to 4.8 min (18 atoms, 160 k-points) on 16 vCPUs (AMD EPYC), summing to 14 min.", "r²SCAN single point (9 atoms, 320 k-points, spin-polarised, light settings): 97 s on 4 vCPUs (AMD EPYC).", "r²SCAN single point, 5 runs (18 atoms, spin-polarised, light settings): from 4.1 min to 11 min (both of those: 192 k-points) on 32 vCPUs, summing to 40 min.", "r²SCAN single point, with its SCF unconverged, 5 runs (18 atoms, spin-polarised, light settings): from 4.6 min (192 k-points) to 6.4 min (200 k-points) on 16 vCPUs (AMD EPYC), summing to 27 min.", "r²SCAN single point with band energies, 2 runs (9 atoms, 1,152 k-points, bands at 318 k-points, spin-polarised): 47 to 50 s each on 16 vCPUs (AMD EPYC).", "r²SCAN single point with density of states (9 atoms, 192 k-points, 1,536-point k-mesh for the density of states, spin-polarised): 19 s on 16 vCPUs (AMD EPYC).", "r²SCAN+SOC single point with density of states (9 atoms, 192 k-points, 1,536-point k-mesh for the density of states): 69 s on 16 vCPUs (AMD EPYC).", "Together these used 38 vCPU-hours."]}}